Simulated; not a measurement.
{"formula": "Pd2VSe3", "space_group": "P2_1/m", "property": "band gap", "method": {"name": "HSE06, without phonons or spin–orbit coupling", "program": "dft", "known_error": "In our tests HSE06 left no gap in two magnets that are measured to have one of about 1 eV or more."}, "notes": ["The calculation keeps the crystal's symmetry, so it could miss a gap that needs orbitals or charges to order, or atoms to pair.", "The remaining notes are on the crystal's structure and ground state.", "Without a U, r²SCAN+rVV10 can turn an insulating sulfide or selenide with moments into a metal, as r²SCAN did GaV₄S₈ in our tests, though most such metals had no gap in HSE06 either."], "caution": "The crystal's structure or ground state is in some doubt; see the notes after the results.", "structure": {"cell": {"a": 7.052, "b": 3.491, "c": 9.632, "beta": 97.1}, "sites": [["Pd", "2e", 0.0932, 0.25, 0.4233], ["Pd", "2e", 0.6273, 0.25, 0.0787], ["V", "2e", 0.2099, 0.25, 0.7094], ["Se", "2e", 0.5421, 0.25, 0.8047], ["Se", "2e", 0.6899, 0.25, 0.462], ["Se", "2e", 0.9736, 0.25, 0.1692]], "relaxed_in": "r²SCAN+rVV10", "starting_structure": "a calculated one from the Alexandria database"}, "values": {"band_gap_eV": 0.0, "sizes_of_the_largest_moments_within_atomic_spheres_μB": {"V": 1.07, "Pd": 0.33, "Se": 0.2}}, "ground_state": {"method": "r²SCAN+rVV10", "program": "dft", "energy_above_hull_meV_per_atom": 180, "band_gap_eV": 0.0, "magnetic_order": "antiferromagnetic", "kind_of_order_is_decided_in_this_method": false}, "notes_on_the_results": {"notes": ["The remaining notes are on the crystal's structure and ground state.", "The magnetic order is undecided, since the lowest states are too close to rank with confidence. DFT often gives a metal weak moments that the real one lacks, so this one's may not be real."]}, "run_times": {"this_property": ["HSE06 single point with band energies, 2 runs (24 atoms, 32 k-points, bands at 8 k-points, spin-polarised): 3.9 to 4.0 min each on 32 vCPUs (Intel Xeon).", "PBEsol+U single point, 6 runs (24 atoms, 6 k-points, spin-polarised): 17 to 29 s each on 4 vCPUs (Intel Xeon), summing to 2.3 min.", "PBEsol+U search for the lowest filling of the orbitals (24 atoms, 6 k-points, spin-polarised, light settings): 5.1 min on 4 vCPUs (Intel Xeon).", "Together these used 4.7 vCPU-hours."]}}